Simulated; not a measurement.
{"formula": "In(SH)S", "space_group": "Pmn2_1", "property": "relaxed structure and formation energy", "method": {"name": "r²SCAN", "program": "dft", "known_error": "On compounds other than oxides and halides in our tests, it missed measured formation enthalpies by 0.06 eV per atom and volumes by 1.6% on average. Its competing phases and elements may have used any of our builds. Put on one zero, their energies agreed within 0.13 meV per atom in nine of ten, but about one magnetic run in fifty ended in another state."}, "notes": ["A learned potential took the relaxation's first steps, and DFT finished it. No distortion of lower symmetry was looked for, except any that an order of spins or orbitals brings, so the crystal may be unstable against one.", "The hull is built from a list of measured and predicted phases of these elements, in the same method. Most of those were relaxed by a learned potential and then loosely by DFT, which in a few left the potential's cell as it was.", "The formation energy leaves out zero-point energy, which matters with so much hydrogen.", "A label such as S1 counts that element's sites, in the structure's order.", "Our list of phases has no other structure of this formula, so none was compared.", "The gap in r²SCAN is typically 20 to 30% too narrow, by our tests."], "structure": {"cell": {"a": 3.879, "b": 5.805, "c": 6.55}, "sites": [["In", "2a", 0, 0.2183, 0], ["H", "2a", 0, 0.3325, 0.4656], ["S", "2a", 0, 0.0083, 0.6477], ["S", "2a", 0, 0.5163, 0.3323]], "relaxed_in": "r²SCAN", "before_relaxation": {"source": "a calculated one, made by putting other elements into a structure from the Materials Project or the Crystallography Open Database and relaxing it with the learned potential PET-OMat", "space_group": "Pmn2_1", "cell": {"a": 3.912, "b": 5.838, "c": 6.642}, "sites": [["In", "2a", 0, 0.2173, 0], ["H", "2a", 0, 0.3326, 0.4677], ["S", "2a", 0, 0.0113, 0.6455], ["S", "2a", 0, 0.5168, 0.3355]]}}, "values": {"formation_energy_eV_per_atom": -0.526, "energy_above_hull_meV_per_atom": 18, "cohesive_energy_eV_per_atom": 3.19, "band_gap_eV": 1.45, "gap_is_direct": false, "least_direct_gap_eV": 1.54, "density_g_per_cm3": 4.05, "volume_Å3_per_atom": 18.44, "magnetic_order": "none", "dimensions_of_bonding": 3, "is_polar": true, "nearest_neighbours_Å": {"H–S": 1.38, "In–S": 2.54}, "neighbours": {"In": "6 S at 2.54 to 2.78 Å [InS₆ octahedron, angles 84 to 100°]", "H": "1 S at 1.38 Å, facing 1 S at 2.23 Å (S–H···S 173°)", "S1": "1 H at 2.23 Å (bonded to another atom) and 3 In (2 at 2.54 and 1 at 2.61 Å)", "S2": "1 H at 1.38 Å and 3 In (2 at 2.71 and 1 at 2.78 Å)"}, "shortest_distances_of_other_pairs_Å": {"In–In": 3.88}, "lowest_mixture_of_other_formulas": [{"formula": "In2S3", "space_group": "I4_1/amd", "share_of_atoms": 0.625, "formation_energy_eV_per_atom": -0.767, "structure_is_from": "the Materials Project"}, {"formula": "H2S", "space_group": "Pbcm", "share_of_atoms": 0.375, "formation_energy_eV_per_atom": -0.171, "structure_is_from": "the Materials Project"}], "energy_above_that_mixture_meV_per_atom": 18}, "notes_on_the_results": {"notes": ["Through its 6 S, In shares edges with 2 In, and corners with 8 In (In–S–In 125 to 132°).", "The formation energy is relative to tetragonal In, H₂ molecules and orthorhombic S₈.", "No moments survive from a start with parallel spins.", "The band gap is indirect, from a point near k = (0.05, 0.5, 0) to Γ. The least direct gap lies at Γ. Here k is in the reciprocal axes of the conventional cell."]}, "run_times": {"relaxation_and_ground_state": ["r²SCAN single point, 2 runs (8 atoms): 10 s (60 k-points, spin-polarised) and 12 s (240 k-points) on 4 vCPUs (Intel Xeon).", "r²SCAN relaxation (8 atoms, 60 k-points, 6 steps): 11 s on 4 vCPUs (Intel Xeon).", "r²SCAN single point with band energies, 3 runs (8 atoms, 60 k-points): from 5 s (bands at 8 k-points) to 12 s (bands at 105 k-points) on 4 vCPUs (Intel Xeon), summing to 25 s.", "Together these used 3.9 vCPU-minutes."]}}